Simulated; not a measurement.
{"formula": "SrFeZr2N4", "space_group": "Cmcm", "property": "electric field gradients and quadrupole couplings", "method": {"name": "r²SCAN", "program": "dft", "known_error": "In our tests on 74 crystals, none a known magnet or with a U, 83 quadrupole couplings lay typically 10% from the measured ones, but small ones can be far off, and in four salts with nearly degenerate d orbitals Fe's Mössbauer splittings were mostly 1.6 to 3 times too large."}, "notes": ["The gradients are for atoms at rest. Vzz is the tensor's principal value of largest size. A coupling is the size of eQVzz/h, for the isotope's tabulated quadrupole moment Q (Stone, IAEA, INDC(NDS)-0833, 2021). A site's number counts its element's sites in the structure's order.", "The gradients are those of the magnetic state, whose order, uneven filling of the orbitals or slight distortion can give a site a gradient or an asymmetry that the structure's symmetry forbids. Where it makes a site's atoms differ, the largest is given. An NQR line leaves out the hyperfine field of that order, which would split it.", "The remaining notes are on the crystal's structure and ground state.", "r²SCAN can give a metal moments that are too large, or that the real one lacks, and can choose the wrong order."], "caution": "Some of these results are doubtful; see the notes after them.", "structure": {"cell": {"a": 3.296, "b": 11.263, "c": 11.265}, "sites": [["Sr", "4c", 0, 0.0992, 0.25], ["Fe", "4c", 0, 0.8304, 0.25], ["Zr", "8f", 0, 0.3677, 0.0476], ["N", "4a", 0, 0, 0], ["N", "4c", 0, 0.4213, 0.25], ["N", "8f", 0, 0.2624, 0.609]], "relaxed_in": "r²SCAN", "starting_structure": "a calculated one from the Alexandria database"}, "values": {"sites": {"Sr": {"Vzz_1e21_V_per_m2": -4.8, "asymmetry": 0.08, "isotope": "87Sr", "quadrupole_coupling_size_MHz": 35.4, "highest_NQR_line_MHz": 5.9}, "Fe": {"Vzz_1e21_V_per_m2": 4.4, "asymmetry": 0.54}, "Zr": {"Vzz_1e21_V_per_m2": -2.28, "asymmetry": 0.96, "isotope": "91Zr", "quadrupole_coupling_size_MHz": 9.7, "highest_NQR_line_MHz": 2.58}, "N1": {"Vzz_1e21_V_per_m2": -1.53, "asymmetry": 0.87, "Vzz_axis": "at 23° to its shortest bond (to Zr)", "isotope": "14N", "quadrupole_coupling_size_MHz": 0.754, "highest_NQR_line_MHz": 0.73}, "N2": {"Vzz_1e21_V_per_m2": 0.95, "asymmetry": 0.11, "Vzz_axis": "along a", "isotope": "14N", "quadrupole_coupling_size_MHz": 0.471, "highest_NQR_line_MHz": 0.367}, "N3": {"Vzz_1e21_V_per_m2": 0.74, "asymmetry": 0.54, "Vzz_axis": "at 72° to its shortest bond (to Fe)", "isotope": "14N", "quadrupole_coupling_size_MHz": 0.366, "highest_NQR_line_MHz": 0.324}}}, "ground_state": {"method": "r²SCAN", "program": "dft", "energy_above_hull_meV_per_atom": 0, "magnetic_order": "antiferromagnetic"}, "notes_on_the_results": {"notes": ["By Löwdin's projections, N1's p orbital along the axis of Vzz holds 1.44 electrons, and the two across it 1.41 each on average; N2's p orbital along the axis of Vzz holds 1.42 electrons, and the two across it 1.45 each on average; N3's p orbital along the axis of Vzz holds 1.41 electrons, and the two across it 1.43 each on average. These counts move charge from anions to cations, so they compare only between sites with like neighbours, and to about 0.03 electron. In our tests an imbalance of under 0.2 electron followed the gradient poorly.", "At Sr, Fe and Zr, a coarser mesh of k-points may change the gradient by up to a quarter, or by 0.04 × 10²¹ V/m² where it is small.", "Where the asymmetry is near 1, Vzz's sign and axis say little.", "The remaining notes are on the crystal's structure and ground state.", "In its magnetic order, a distortion strains the crystal by up to 0.3% and shifts atoms by up to 0.04 Å, which is averaged out in the structure that is given.", "Without a U, r²SCAN may turn an insulating nitride with moments into a metal: in our tests HSE06 opened a gap of over 0.3 eV in 12 of 40 such metals."]}, "run_times": {"this_property": ["r²SCAN single point with electric field gradients, 2 runs (32 atoms, spin-polarised): 43 s (126 k-points) and 72 s (240 k-points) on 16 vCPUs (AMD EPYC).", "r²SCAN single point (32 atoms, 320 k-points, spin-polarised): 2.0 min on 16 vCPUs (AMD EPYC).", "Together these used 62 vCPU-minutes."]}}